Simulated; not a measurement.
{"material": "amorphous SiO₂/largely crystalline HfO₂ with an oxide layer of Ba, at 10.9×10¹⁴ cations/cm²", "family": "thinner and thicker dipole layers between amorphous silica and largely crystalline hafnia", "design": {"dopant": "Ba", "codopant": null, "share": 50, "cations": 12}, "added_cations_1e14_per_cm2": {"Ba": 10.88}, "method": "Learned potentials made this structure. NEP89 quenched the two films, and PET-MAD relaxed them, and then, with every mass set to 25 u, melted the middle of the stack at 5000 K, held it at 3200 K for 4.5 ps, cooled it to 1400 K in 9 ps and then to 100 K, and relaxed it. r²SCAN at 500 eV (PAW, Γ point, dipole correction) then relaxed it for up to 12 steps, towards 0.12 eV/Å. Atoms tagged 0 stayed where the potentials put them, and those tagged 2 moved as one body. The undoped stacks' and crystalline oxides' values were calculated beforehand in the DFT code, with the same PAW files. A threshold shift is the vacuum step of a blank, which is the same stack with a layer of HfO₂, less this stack's. The blank's layer has as many cations as this one. What HSE06 adds to the blank is taken from a blank with eight. No cell was tested for whether bonds still join the silica to the hafnia.", "check_against_measurements": "At this dose the method failed its check. With La, Al and Y, mean shifts from the blank were 0.37 V off, where predicting no shift gives 0.29, though the three came out in the measured order. From the stack with no layer, which wasn't the check's zero, they were 0.20 V off. The measured values were interpolated or scaled from other doses, and the other elements and quantities are unchecked at this one. No measured shift was compared for Ba.", "limits": "There is no silicon channel, gate metal or fixed charge, and the layer was put at the interface by hand. The potentials have no explicit long-range electrostatics. PET-MAD's energies favour large dipoles more than r²SCAN's do, so it probably exaggerates differences between layers. The slab's free faces can set its gap. The melt's height is fixed by an assumed volume for each oxide, which the added thickness mostly repeats.", "note": "This is one small glass. Its step scatters from glass to glass by 0.6 to 1.2 V, depending on the layer, so only the mean of many is a prediction. A state's shares are as the DFT code divides it among the atoms, and another division would give other shares.", "zero_of_the_shifts": "The blank only adds HfO₂ to HfO₂, which should shift nothing, yet its vacuum step lies 0.41 ± 0.05 V from that of the stack with no layer, for an unknown cause. So the zero of these shifts is unsure by about that much, and those from the blank were mostly more negative than the measured ones.", "threshold_shift_of_all_cells_V": {"mean": -1.905, "standard_error": 0.092, "cells": 128, "mean_from_the_stack_with_no_layer": -1.495}, "r2SCAN": {"vacuum_step_hafnia_less_silica_eV": 0.6, "slab_gap_eV": 3.01, "highest_filled_state_shares": {"O": 0.9, "Si": 0.0, "Hf": 0.0, "Ba": 0.1}, "lowest_empty_state_shares": {"O": 0.7, "Si": 0.22, "Hf": 0.0, "Ba": 0.07}, "threshold_shift_V": -2.432, "largest_force_left_eV_per_angstrom": 0.094, "dopants": {"Ba": {"effective_coordination_number": 5.26, "oxygen_bond_angstrom": 2.66, "share_of_its_oxygens_on_Si": 0.37, "share_of_its_oxygens_on_Hf": 0.57}}, "Si_O_Si_bridges": 44, "oxygens_on_one_Si": 8, "O_O_bonds": 0}, "structure_from_the_learned_potentials": {"cell_angstrom": [10.5, 10.5, 31.0], "elements": "O Si O Si O O O Si Si Si Si O O O O O O O Si O O O O O O O O Si Si O O O Si Si Si Si O O O O O Si O Si Si O O Si O O O Si Si Si O O Si O O O O O O O O O O Si Si O O Si O O O Hf Hf O O O O Hf Hf O O Hf O O O Hf Hf O Hf O O O O O O Hf Hf Hf O Hf Hf O O O O O O O O O Hf Hf Hf O O O O Hf Hf O O O Hf O O Hf O Hf Hf O Hf O O O O Hf O O O O O O Ba O Ba Ba O O O O Ba O O O Ba Ba Ba O O Ba Ba Ba Ba Ba", "tags": "000111001000100001110011001000101100001100001110000111111100111110111110122111221122221221111121112222111211111111122221222222111121212122122222111111111111111111111111", "positions_angstrom": [[5.39, 8.342, 5.685], [2.246, 3.444, 5.769], [2.34, 6.485, 7.753], [2.356, 8.656, 13.363], [9.204, 5.214, 10.515], [2.394, 7.392, 14.335], [1.194, 2.421, 5.051], [0.856, 8.887, 6.267], [8.05, 4.252, 9.89], [4.861, 2.137, 6.383], [2.404, 6.354, 6.124], [0.125, 1.775, 7.376], [9.786, 9.29, 10.191], [1.341, 10.381, 5.83], [5.27, 7.155, 8.0], [6.27, 3.005, 6.395], [5.158, 4.375, 8.244], [3.562, 3.685, 10.057], [1.947, 1.149, 10.946], [6.223, 4.49, 13.662], [3.773, 2.955, 5.476], [7.704, 4.504, 8.279], [9.218, 9.492, 12.732], [7.087, 2.15, 12.256], [3.962, 6.274, 5.755], [1.108, 8.76, 7.865], [2.578, 8.067, 9.869], [6.443, 4.4, 7.248], [5.823, 9.786, 6.298], [7.312, 9.922, 5.71], [7.552, 0.234, 10.292], [1.628, 7.661, 5.529], [7.31, 3.759, 12.727], [7.176, 1.765, 10.665], [0.986, 2.712, 8.356], [5.941, 8.342, 8.856], [6.418, 5.698, 6.256], [5.719, 9.681, 7.927], [0.64, 0.492, 11.606], [1.077, 8.517, 12.246], [4.353, 1.982, 7.934], [0.433, 1.247, 5.873], [5.031, 0.62, 5.825], [8.786, 10.09, 6.262], [10.421, 9.533, 11.698], [5.081, 8.598, 10.219], [3.136, 0.05, 10.704], [1.553, 7.498, 8.766], [9.752, 8.802, 5.999], [9.444, 0.815, 5.41], [1.853, 4.984, 5.434], [2.783, 3.922, 11.465], [0.231, 5.126, 10.027], [3.567, 8.99, 10.732], [8.439, 9.839, 15.164], [2.397, 10.028, 14.167], [8.593, 8.676, 14.035], [5.781, 2.248, 9.984], [0.121, 3.906, 9.003], [8.699, 10.322, 7.878], [7.513, 8.311, 9.251], [6.99, 4.502, 11.15], [8.739, 3.936, 13.433], [0.438, 6.621, 9.483], [1.6, 1.787, 9.515], [2.088, 3.343, 7.368], [1.344, 4.714, 11.124], [8.434, 9.702, 9.374], [4.693, 3.059, 9.096], [8.371, 2.662, 10.001], [3.651, 8.509, 12.281], [5.295, 6.881, 6.398], [8.226, 8.64, 20.068], [7.468, 0.509, 25.945], [7.14, 9.259, 24.132], [3.403, 5.782, 21.94], [6.904, 5.242, 21.327], [10.494, 7.619, 22.19], [9.909, 0.514, 25.894], [4.611, 9.265, 23.935], [8.644, 3.949, 21.466], [1.789, 2.365, 21.262], [0.778, 4.009, 24.42], [2.217, 4.007, 25.947], [4.658, 7.513, 25.894], [8.614, 5.759, 25.52], [9.96, 5.257, 19.533], [7.468, 4.009, 25.949], [1.891, 2.259, 24.132], [9.255, 1.932, 21.82], [8.537, 8.512, 22.019], [5.168, 2.551, 19.778], [5.583, 3.576, 18.092], [3.271, 0.943, 21.364], [2.218, 0.508, 25.946], [2.156, 2.448, 19.228], [7.897, 1.947, 19.99], [9.398, 0.299, 18.106], [7.14, 2.26, 24.133], [3.362, 5.758, 25.521], [3.363, 9.257, 25.52], [6.028, 4.01, 24.422], [10.391, 2.243, 20.215], [8.761, 3.645, 19.126], [7.936, 0.012, 19.344], [1.89, 9.259, 24.132], [6.032, 3.8, 22.378], [6.394, 7.886, 22.265], [1.765, 5.962, 20.845], [0.668, 3.881, 22.307], [3.313, 3.638, 21.827], [4.708, 2.425, 16.736], [5.783, 0.452, 22.271], [7.055, 4.878, 19.408], [4.851, 2.225, 21.704], [0.777, 0.509, 24.421], [8.614, 2.259, 25.522], [9.909, 4.014, 25.891], [9.863, 2.266, 23.936], [8.573, 0.061, 21.659], [7.469, 7.509, 25.946], [0.778, 7.509, 24.418], [8.613, 9.259, 25.521], [2.218, 7.507, 25.944], [9.862, 9.268, 23.935], [9.861, 5.768, 23.935], [4.855, 9.099, 21.837], [6.496, 10.127, 18.092], [8.394, 6.495, 21.626], [10.266, 5.576, 21.481], [1.89, 5.757, 24.132], [0.626, 1.403, 18.266], [6.027, 7.509, 24.42], [0.641, 0.903, 22.251], [6.027, 0.508, 24.42], [3.382, 7.771, 22.253], [7.14, 5.758, 24.134], [9.909, 7.514, 25.891], [4.434, 9.003, 19.972], [3.363, 2.258, 25.522], [4.613, 2.264, 23.938], [4.658, 4.013, 25.893], [4.659, 0.51, 25.892], [4.611, 5.767, 23.937], [2.407, 2.368, 11.941], [7.175, 8.015, 13.611], [5.926, 7.322, 18.728], [0.889, 1.228, 16.282], [1.72, 4.85, 18.178], [5.644, 6.584, 12.166], [1.802, 4.478, 15.55], [9.587, 7.517, 14.614], [10.102, 3.159, 17.708], [4.473, 5.141, 17.816], [8.874, 1.934, 15.71], [3.469, 4.757, 12.598], [5.894, 7.234, 16.168], [1.574, 10.124, 18.494], [4.089, 5.504, 15.267], [7.78, 5.742, 15.565], [5.906, 9.523, 15.548], [5.01, 5.896, 20.874], [7.491, 3.568, 17.326], [4.021, 0.554, 18.569], [0.632, 9.188, 16.228], [0.601, 5.552, 13.711], [1.597, 9.054, 20.818], [2.744, 2.156, 14.918]]}, "structure_after_r2SCAN": {"cell_angstrom": [10.5, 10.5, 31.0], "elements": "O Si O Si O O O Si Si Si Si O O O O O O O Si O O O O O O O O Si Si O O O Si Si Si Si O O O O O Si O Si Si O O Si O O O Si Si Si O O Si O O O O O O O O O O Si Si O O Si O O O Hf Hf O O O O Hf Hf O O Hf O O O Hf Hf O Hf O O O O O O Hf Hf Hf O Hf Hf O O O O O O O O O Hf Hf Hf O O O O Hf Hf O O O Hf O O Hf O Hf Hf O Hf O O O O Hf O O O O O O Ba O Ba Ba O O O O Ba O O O Ba Ba Ba O O Ba Ba Ba Ba Ba", "tags": "000111001000100001110011001000101100001100001110000111111100111110111110122111221122221221111121112222111211111111122221222222111121212122122222111111111111111111111111", "positions_angstrom": [[5.39, 8.342, 5.685], [2.246, 3.444, 5.769], [2.34, 6.485, 7.753], [2.175, 8.531, 13.307], [9.177, 5.197, 10.509], [2.103, 7.246, 14.236], [1.194, 2.421, 5.051], [0.856, 8.887, 6.267], [8.025, 4.227, 9.894], [4.861, 2.137, 6.383], [2.404, 6.354, 6.124], [0.125, 1.775, 7.376], [9.749, 9.267, 10.156], [1.341, 10.381, 5.83], [5.27, 7.155, 8.0], [6.27, 3.005, 6.395], [5.158, 4.375, 8.244], [3.504, 3.655, 10.028], [1.862, 1.093, 10.935], [6.08, 4.349, 13.616], [3.773, 2.955, 5.476], [7.704, 4.504, 8.279], [9.066, 9.462, 12.693], [6.999, 2.077, 12.214], [3.962, 6.274, 5.755], [1.108, 8.76, 7.865], [2.578, 8.034, 9.862], [6.443, 4.4, 7.248], [5.823, 9.786, 6.298], [7.312, 9.922, 5.71], [7.502, 0.203, 10.246], [1.628, 7.661, 5.529], [7.186, 3.692, 12.675], [7.14, 1.727, 10.632], [0.986, 2.712, 8.356], [5.941, 8.342, 8.856], [6.418, 5.698, 6.256], [5.719, 9.681, 7.927], [0.549, 0.451, 11.607], [0.927, 8.432, 12.165], [4.353, 1.982, 7.934], [0.433, 1.247, 5.873], [5.031, 0.62, 5.825], [8.786, 10.09, 6.262], [10.296, 9.497, 11.693], [5.053, 8.604, 10.206], [3.073, 0.017, 10.706], [1.553, 7.498, 8.766], [9.752, 8.802, 5.999], [9.444, 0.815, 5.41], [1.853, 4.984, 5.434], [2.704, 3.87, 11.439], [0.2, 5.138, 10.007], [3.541, 8.967, 10.747], [7.956, 9.663, 15.014], [2.192, 9.891, 14.119], [8.136, 8.595, 13.811], [5.758, 2.238, 9.953], [0.121, 3.906, 9.003], [8.699, 10.322, 7.878], [7.513, 8.286, 9.198], [6.93, 4.462, 11.11], [8.616, 3.837, 13.354], [0.404, 6.619, 9.43], [1.556, 1.738, 9.492], [2.088, 3.343, 7.368], [1.307, 4.718, 11.096], [8.408, 9.681, 9.356], [4.672, 3.06, 9.096], [8.344, 2.635, 9.99], [3.519, 8.439, 12.276], [5.295, 6.881, 6.398], [7.641, 8.18, 19.805], [6.37, -0.047, 25.706], [6.042, 8.703, 23.893], [2.408, 5.242, 21.727], [5.909, 4.683, 21.124], [9.499, 7.065, 22.01], [8.811, -0.042, 25.655], [3.513, 8.71, 23.697], [7.656, 3.452, 21.247], [0.768, 1.819, 21.074], [-0.321, 3.453, 24.182], [1.119, 3.452, 25.708], [3.56, 6.958, 25.655], [7.516, 5.203, 25.282], [8.986, 4.801, 19.316], [6.37, 3.453, 25.71], [0.792, 1.703, 23.894], [8.223, 1.428, 21.6], [7.563, 8.004, 21.778], [4.182, 2.046, 19.56], [4.797, 3.051, 17.916], [2.238, 0.38, 21.128], [1.12, -0.048, 25.708], [1.219, 1.965, 19.06], [6.907, 1.484, 19.764], [8.427, 0.014, 17.804], [6.042, 1.705, 23.894], [2.264, 5.203, 25.283], [2.265, 8.702, 25.282], [4.929, 3.455, 24.183], [9.393, 1.733, 19.973], [7.882, 3.145, 18.905], [7.102, -0.448, 19.153], [0.792, 8.703, 23.893], [5.004, 3.241, 22.147], [5.373, 7.438, 21.928], [0.759, 5.415, 20.637], [-0.392, 3.321, 22.075], [2.277, 3.094, 21.624], [4.012, 1.822, 16.56], [4.714, -0.077, 22.042], [6.126, 4.336, 19.206], [3.82, 1.692, 21.476], [-0.321, -0.047, 24.182], [7.516, 1.704, 25.283], [8.811, 3.459, 25.652], [8.765, 1.71, 23.698], [7.452, -0.42, 21.442], [6.37, 6.953, 25.707], [-0.32, 6.954, 24.18], [7.515, 8.703, 25.282], [1.12, 6.952, 25.706], [8.764, 8.712, 23.696], [8.763, 5.212, 23.696], [3.786, 8.592, 21.586], [5.593, 9.549, 18.05], [7.358, 6.006, 21.362], [9.253, 5.066, 21.277], [0.792, 5.202, 23.893], [-0.281, 0.979, 18.053], [4.929, 6.953, 24.182], [-0.436, 0.35, 22.004], [4.929, -0.047, 24.181], [2.356, 7.22, 22.016], [6.042, 5.202, 23.896], [8.811, 6.958, 25.652], [3.368, 8.412, 19.713], [2.265, 1.702, 25.284], [3.514, 1.709, 23.699], [3.56, 3.457, 25.654], [3.561, -0.045, 25.654], [3.513, 5.212, 23.698], [2.297, 2.334, 11.904], [6.719, 8.171, 13.197], [5.111, 6.872, 18.608], [0.19, 0.902, 16.091], [0.954, 4.376, 18.087], [5.387, 6.423, 12.149], [1.21, 4.352, 15.41], [8.995, 7.316, 14.361], [9.316, 2.798, 17.492], [3.719, 4.625, 17.585], [8.265, 1.727, 15.395], [3.409, 4.683, 12.558], [5.49, 6.899, 15.971], [0.589, 9.663, 18.277], [3.621, 5.27, 15.169], [7.417, 5.46, 15.702], [5.413, 9.313, 15.472], [4.013, 5.333, 20.648], [6.7, 3.106, 17.104], [3.081, 0.036, 18.373], [0.07, 8.913, 15.928], [0.176, 5.484, 13.567], [0.563, 8.511, 20.59], [2.098, 1.946, 14.869]]}, "run_times": ["melt and quench of 2 cells with the learned potential PET-MAD, 64 runs (168 atoms): 2,013 to 5,289 s each on 4 vCPUs (AMD EPYC, Intel Xeon).", "r²SCAN relaxation, 127 runs (168 atoms): 137 to 1,746 s each on 16 vCPUs (AMD EPYC, Intel Xeon).", "HSE06 single point, 4 runs (168 atoms): 495 to 1,125 s each on 16 vCPUs (AMD EPYC, Intel Xeon).", "r²SCAN relaxation (168 atoms): 643 s on 16 vCPUs (AMD EPYC)."]}